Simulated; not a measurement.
{"formula": "IrCu5Al6", "space_group": "Immm", "property": "Bader charges", "method": {"name": "r²SCAN, with Bader's analysis of the density", "program": "our DFT code", "known_error": "In our tests on over 100 crystals, our DFT code's and VASP's mean charges of an element differed by 0.01 e in the median, and by about 0.3 e at most, in perchlorates, where our DFT code's match a calculation with all the electrons."}, "notes": ["Sites are numbered by element in the order of the structure's list, and are given only where an element's atoms differ by 0.05 e or more.", "A Bader charge is not an oxidation state: in a salt it's usually smaller, and in an alloy it also counts how the atoms share the space.", "Our own script averages the atoms' charges, and gives any maximum of the density on a bond between two like atoms of a non-metal or metalloid to those atoms.", "Electrons between the atoms, as in an electride, count as an atom's unless the density has a maximum there.", "The values leave out spin–orbit coupling."], "structure": {"cell": {"a": 4.18, "b": 5.964, "c": 12.511}, "sites": [["Ir", "2a", 0, 0, 0], ["Cu", "2d", 0.5, 0, 0.5], ["Cu", "4i", 0, 0, 0.3327], ["Cu", "4j", 0.5, 0, 0.1672], ["Al", "4h", 0, 0.2465, 0.5], ["Al", "8l", 0, 0.2528, 0.1673]], "relaxed_in": "r²SCAN", "starting_structure": "a calculated one from the Alexandria database"}, "values": {"mean_charges_e": {"Ir": -3.72, "Cu": -1.33, "Al": 1.73}, "charges_of_unlike_sites_e": {"Cu1": -1.08, "Cu2": -1.7, "Cu3": -1.09, "Al1": 1.84, "Al2": 1.68}, "mean_basin_volumes_Å3": {"Ir": 29.0, "Cu": 17.2, "Al": 6.8}}, "ground_state": {"method": "r²SCAN", "program": "our DFT code", "energy_above_hull_meV_per_atom": 40, "magnetic_order": "none"}, "notes_on_the_results": {"notes": ["The remaining notes are on the crystal's structure and ground state.", "The crystal's relaxation began in space group C2/m with 12 atoms in the primitive cell, and ended within 0.03 Å of the higher symmetry of space group Immm."]}, "run_times": {"this_property": ["Our DFT code, r²SCAN single point with Bader charges (12 atoms, 576 k-points): 22 s on 16 vCPUs (AMD EPYC)."]}}